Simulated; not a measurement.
{"formula": "NiPdAu2", "space_group": "P4/mmm", "property": "plasma frequency and Fermi velocity", "method": {"name": "r²SCAN", "program": "The DFT code and BoltzTraP2 26.3.1", "known_error": "In our tests on 28 metals, its plasma frequencies missed the measured ones by 13% in the median and were mostly too high, most of all in the magnets Fe and FeSn, at 1.7 and 2.6 times the measured."}, "notes": ["BoltzTraP2 interpolated the bands from 1960 irreducible k-points. The sums over the Fermi surface are at 300 K, without spin–orbit coupling. The plasma frequency is Drude's, unscreened. All electrons are taken to have one mean free path λ, which isn't calculated. Correlations that make electrons heavier are left out.", "These are the figures of the magnetic order that is given, and can change much with that order.", "The remaining notes are on the crystal's structure and ground state.", "r²SCAN can give a metal moments that are too large, or that the real one lacks, and can choose the wrong order."], "structure": {"cell": {"a": 2.9, "c": 7.204}, "sites": [["Ni", "1a", 0, 0, 0], ["Pd", "1b", 0, 0, 0.5], ["Au", "2h", 0.5, 0.5, 0.231]], "relaxed_in": "r²SCAN", "starting_structure": "a calculated one from the Alexandria database"}, "values": {"plasma_frequency_eV": 3.89, "rms_fermi_velocity_1e5_m_per_s": 3.66, "resistivity_times_mean_free_path_1e-16_ohm_m2": 13.7, "lowest_plasma_frequency_eV": 3.18, "highest_plasma_frequency_eV": 4.2, "resistivity_times_mean_free_path_along_best_axis_1e-16_ohm_m2": 11.6, "resistivity_times_mean_free_path_along_worst_axis_1e-16_ohm_m2": 20.9}, "ground_state": {"method": "r²SCAN", "program": "dft", "energy_above_hull_meV_per_atom": 85, "magnetic_order": "antiferromagnetic"}, "notes_on_the_results": {"notes": ["The plasma frequency is 4.20 eV in the ab plane and 3.18 along c, with a root mean square of 3.89. On their own k-mesh, these sums have 0.65 states per eV and atom at the Fermi level.", "The resistivity times λ is 11.6 × 10⁻¹⁶ Ω m² in the ab plane and 20.9 along c, with a harmonic mean of 13.7."]}, "run_times": {"this_property": ["r²SCAN single point with band energies, 11 runs (8 atoms, 1,728 k-points, spin-polarised): from 27 s (bands at 320 k-points) to 73 s (bands at 490 k-points) on 16 vCPUs, summing to 7.4 min.", "BoltzTraP2, band interpolation and Boltzmann transport, 4 runs (8 atoms): from 17 s (20 bands, 113 irreducible k-points) to 46 s (22 bands, 1,960 irreducible k-points) on 4 vCPUs (Intel Xeon), summing to 2.0 min.", "Together these used 2.1 vCPU-hours."]}}